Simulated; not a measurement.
{"formula": "AgZn3GaS5", "space_group": "P1", "property": "point defect", "of": {"defect": "Zn vacancy", "site": ["Zn", "1a", 0.0056, 0.7866, 0.407]}, "method": {"name": "HSE06 supercell at one k-point, with the atoms held where r²SCAN left them after a search in PBEsol, and corrected for its size", "program": "VASP 6.6.1, with our DFT code for the band gap and the permittivities, and pydefect 0.10.1 for the correction", "known_error": "This sort of defect wasn't checked systematically, but donors' levels deeper than 0.1 eV were 0.3 eV from measured ones on average, and anion vacancies' 0.5 eV; it binds localised holes less deeply than our study in r²SCAN, by up to 2 eV in the widest gaps."}, "notes": ["Only the nearest neighbours are listed, so longer bonds may be left out.", "The remaining notes are on the crystal's structure and ground state.", "r²SCAN puts Cu's and Ag's filled d levels too high, so such a compound's gap is typically 0.6 to 1.1 eV too narrow, and can close."], "caution": "Some of these results are doubtful; see the notes after them.", "structure": {"cell": {"a": 6.339, "b": 6.667, "c": 10.193, "alpha": 70.97, "beta": 90, "gamma": 89.96}, "sites": [["Ag", "1a", 0, 0, 0], ["Ag", "1a", 0.4981, 0.1329, 0.4015], ["Zn", "1a", 0.0056, 0.7866, 0.407], ["Zn", "1a", 0.0064, 0.4077, 0.1982], ["Zn", "1a", 0.497, 0.3434, 0.9973], ["Zn", "1a", 0.5087, 0.9243, 0.8072], ["Zn", "1a", 0.512, 0.5241, 0.6027], ["Zn", "1a", 1.0029, 0.596, 0.8029], ["Ga", "1a", 0.0052, 0.1915, 0.6002], ["Ga", "1a", 0.5057, 0.7268, 0.2027], ["S", "1a", 0.1007, 0.1283, 0.4016], ["S", "1a", 0.1356, 0.5154, 0.6051], ["S", "1a", 0.1349, 0.3567, 1.0011], ["S", "1a", 0.1393, 0.9303, 0.784], ["S", "1a", 0.1457, 0.7206, 0.2161], ["S", "1a", 0.6025, 0.9985, 0.0085], ["S", "1a", 0.6338, 0.6, 0.7976], ["S", "1a", 0.6369, 0.7737, 0.4], ["S", "1a", 0.6377, 0.4181, 0.1877], ["S", "1a", 0.6456, 0.1926, 0.6179]], "relaxed_in": "r²SCAN", "starting_structure": "a calculated one from the Materials Project"}, "values": {"host_band_gap_eV": 2.85, "stable_charges": [2, 0, -2], "further_charges_may_be_stable": true, "transition_levels": [{"charges": "+2/0", "above_valence_band_eV": 0.23, "below_conduction_band_eV": 2.63}, {"charges": "0/-2", "above_valence_band_eV": 0.93, "below_conduction_band_eV": 1.92}]}, "ground_state": {"method": "r²SCAN", "program": "our DFT code", "energy_above_hull_meV_per_atom": 13, "magnetic_order": "none"}, "notes_on_the_results": {"notes": ["Charges from +2 to −2 were calculated, in a supercell of 80 atoms whose images lie 12.0 Å apart. There, at one mean-value k-point, away from Γ, VASP relaxed 37 defect structures with PBEsol, and then, with r²SCAN, the best at each charge that the defect held. A relaxation stops, often at its first step in the second functional, once it is predicted to gain under 4 meV more in the first or 8 meV in the second, and that gain is counted. One that runs out of steps may have up to 50 meV left. The size correction (after Kumagai and Oba) uses a static permittivity of 8.5 to 8.9 by axis. Of three sites it is on the one that is lowest at a charge of −2, by 0.28 and 0.46 eV in PBEsol. Its other charges were started only there, and on another site its levels may differ. Of the six sites that Zn has, only three were calculated.", "VASP then ran HSE06 on five of the defect's structures and on the perfect cell, with the atoms held. Those are the states that were stable in r²SCAN or might become so, and the hybrid hasn't tested any other charge. The valence-band top is the perfect cell's highest level, moved by r²SCAN's step from its k-point to the true top, and the gap of 2.9 eV is HSE06's by our DFT code.", "As the Fermi level rises through the gap, the defect's charge goes from +2 to 0, then −2. (+2/0) lies 0.23 eV above the valence-band top and 2.63 eV below the conduction-band bottom. It takes more than one electron at once, and there the charge +1 lies at most 0.23 eV higher (which is what a free hole adds to the charge of 0), so the size of any negative U isn't known. (0/−2) lies 0.93 eV above the valence-band top and 1.92 eV below the conduction-band bottom. It takes more than one electron at once (negative U), and there the charge −1 lies 0.12 eV higher.", "Counting from the valence-band top, the study from r²SCAN's energies, in the same gap, has (+2/0) at 0.19 eV; (0/−1) unsettled at 0.63 eV; (−1/−2) at 1.03 eV. That study's energy at a charge of −1 isn't plain r²SCAN's, whose self-interaction tends to spread a carrier. The trapped hole's energy is taken from its orbital, as calculated in the same structure without that carrier.", "At a charge of −2, its 4 nearest S (at first 2.31 to 2.38 Å away) move about 0.1 Å inwards. At a charge of 0, its 4 nearest S (at first 2.31 to 2.38 Å away) move by 0.1 to 0.5 Å inwards, and two S have formed a bond of 2.11 Å. At a charge of +2, one S atom nearby moves 2.7 Å, into the empty site, and then has 2 S at 2.11 Å.", "With self-interaction taken out, the study in r²SCAN traps a hole 1.03 eV from the valence-band top, at a charge of −1. Methods can differ by half an eV or more on such a carrier, even on one structure.", "At a charge of 0 or above, the vacancy's holes can bond the anions around it in many ways. So further starting structures brought those anions together, or moved one towards the empty site. The most promising new structures, if any, were also relaxed in r²SCAN, and count where it finds them clearly lower. A still lower one isn't ruled out. That near the valence-band top, and at so high a charge, (+2/0) may not lie in the gap at all, given the error of the correction for the cell's size.", "The study in r²SCAN has these doubts, which the hybrid hasn't tested. With the Fermi level at the valence-band top, Ga on Zn's site and a distant vacancy of Ga together cost 0.9 eV less, so there this vacancy may turn into such a pair.", "HSE06 often makes so wide a gap too narrow, by a few tenths of an eV or, in the widest, by over 2 eV, so levels may lie further from one edge or both than is given, and one just inside the true gap may be missed."]}, "run_times": {"this_property": ["Our DFT code, r²SCAN single point (20 atoms, 24 k-points): 15 s on 4 vCPUs (AMD EPYC 9R45).", "Our DFT code, HSE06 single point (20 atoms, 24 k-points): 3.4 min on 16 vCPUs (AMD EPYC).", "Our DFT code, r²SCAN single point with band energies (20 atoms, 75 k-points, bands at 4 k-points): 51 s on 4 vCPUs (AMD EPYC 9R45).", "Our DFT code, r²SCAN DFPT Γ-point phonons, permittivity and Born charges with their ground state (20 atoms, 36 k-points, further k-points of its own for the field's response): 3.8 min on 16 vCPUs (AMD EPYC).", "pydefect, finite-size charge corrections, 40 runs: 2 to 7 s each on 4 vCPUs, summing to 1.8 min.", "Its runs, timed or not, include those on the perfect crystal, and the semilocal search for the defect's structures."]}}